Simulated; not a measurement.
{"formula": "VFeP", "space_group": "Pnma", "property": "surface energy and work function", "of": {"face": "(0 0 1)", "termination": "V, with P at 0.36 Å beneath it as cut"}, "method": {"name": "r²SCAN on a slab", "program": "dft"}, "notes": ["The cut breaks 29.4 V–Fe (2.64 to 2.66 Å), 19.6 V–P (2.51 Å), 9.8 Fe–P (2.22 Å) and 9.8 V–V (3.09 Å) bonds per nm², for the two new faces together.", "The slab is bare and stoichiometric. A learned potential (PET-OMat) chose its cut and starting positions, from which r²SCAN relaxed it."], "caution": "Some of these results are doubtful; see the notes after them.", "values": {"surface_energy_J_per_m2": null, "work_function_eV": null}, "structure": {"cell": {"a": 5.856, "b": 3.486, "c": 6.623}, "sites": [["V", "4c", 0.0234, 0.25, 0.1761], ["Fe", "4c", 0.1428, 0.25, 0.5628], ["P", "4c", 0.2707, 0.25, 0.8782]], "relaxed_in": "r²SCAN", "starting_structure": "a calculated one from the Materials Project", "slab": {"atoms": 24, "thickness_A": 13.2, "surface_cell": {"a": 3.49, "b": 5.86, "gamma": 90.0}}}, "ground_state": {"method": "r²SCAN", "program": "dft", "energy_above_hull_meV_per_atom": 0, "magnetic_order": "antiferromagnetic"}, "notes_on_the_results": {"notes": ["Those differ slightly, which adds to the error of any difference between the runs, and can by itself fail a check.", "The slab, or the cell that it's set against, may not have kept the crystal's state of spins and orbitals. So its figures are unreliable, and none is given as a value.", "The remaining notes are on the crystal's structure and ground state.", "Learned potentials relaxed some other structures of this formula and put them higher, and DFT didn't calculate them, so one may still be lower.", "DFT often gives a metal weak moments that the real one lacks, so this one's may not be real."], "on_the_method": {"known_error": "None applies, since it gives no value."}}, "run_times": {"this_property": ["The learned potential PET-OMat, first guess at the structure, which DFT may not use (12 atoms): 9 s on 4 vCPUs (AMD EPYC).", "The learned potential PET-OMat, screening and relaxations of candidate slabs, 3 runs (at most 96 atoms): from 39 s (1 face) to 3.3 min (13 faces) on 16 vCPUs (AMD EPYC), summing to 5.6 min.", "r²SCAN relaxation in a fixed cell (60 atoms, 24 k-points, spin-polarised, cell with vacuum, 9 steps): 9.0 min on 16 vCPUs (AMD EPYC).", "r²SCAN single point, 6 runs (spin-polarised): from 60 s (12 atoms, 1,728 k-points) to 4.7 min (60 atoms, 54 k-points, cell with vacuum) on 16 vCPUs (AMD EPYC), summing to 12 min.", "r²SCAN relaxation in a fixed cell, with its SCF unconverged, 2 runs (24 atoms, spin-polarised, cell with vacuum): 16 min (77 k-points, 3 steps) and 46 min (66 k-points, 8 steps) on 16 vCPUs (AMD EPYC).", "r²SCAN relaxation in a fixed cell (24 atoms, 77 k-points, spin-polarised, cell with vacuum, 10 steps): 70 min on 16 vCPUs (AMD EPYC).", "r²SCAN relaxation in a fixed cell (24 atoms, 66 k-points, spin-polarised, cell with vacuum, 15 steps): 91 min on 32 vCPUs (AMD EPYC).", "Together these used 91 vCPU-hours.", "These runs were for 3 cuts of its faces together."]}}